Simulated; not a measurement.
{"formula": "La2MgAg3In4", "space_group": "P-4m2", "property": "relaxed structure and formation energy", "method": {"name": "r²SCAN", "program": "dft", "known_error": "On alloys and other crystals with few anions or none in our tests, it missed measured formation enthalpies by 0.05 eV per atom and volumes by 1.5% on average. Its competing phases and elements may have used any of our builds. Put on one zero, their energies agreed within 0.13 meV per atom in nine of ten, but about one magnetic run in fifty ended in another state."}, "notes": ["A learned potential took the relaxation's first steps, and DFT finished it. No distortion of lower symmetry was looked for, except any that an order of spins or orbitals brings, so the crystal may be unstable against one.", "The hull is built from a list of measured and predicted phases of these elements, in the same method. Most of those were relaxed by a learned potential and then loosely by DFT, which in a few left the potential's cell as it was.", "In our tests the cohesive energies of 22 transition metals missed by 0.4 eV per atom on average, and a compound carries its elements' errors in proportion.", "The states at the Fermi level are averaged over about 0.1 eV.", "A label such as Ag1 counts that element's sites, in the structure's order.", "The formation energy is relative to double hcp La, hcp Mg, fcc Ag and tetragonal In.", "Our list of phases has no other structure of this formula, so none was compared."], "structure": {"cell": {"a": 4.555, "c": 11.977}, "sites": [["La", "2g", 0, 0.5, 0.2543], ["Mg", "1a", 0, 0, 0], ["Ag", "1b", 0.5, 0.5, 0], ["Ag", "2g", 0, 0.5, 0.636], ["In", "1c", 0.5, 0.5, 0.5], ["In", "1d", 0, 0, 0.5], ["In", "2g", 0, 0.5, 0.8591]], "relaxed_in": "r²SCAN", "before_relaxation": {"source": "a calculated one from the Alexandria database", "space_group": "P-4m2", "cell": {"a": 4.522, "c": 12.371}, "sites": [["La", "2g", 0, 0.5, 0.2583], ["Mg", "1a", 0, 0, 0], ["Ag", "1b", 0.5, 0.5, 0], ["Ag", "2g", 0, 0.5, 0.6384], ["In", "1c", 0.5, 0.5, 0.5], ["In", "1d", 0, 0, 0.5], ["In", "2g", 0, 0.5, 0.8566]]}}, "values": {"formation_energy_eV_per_atom": -0.415, "energy_above_hull_meV_per_atom": 46, "cohesive_energy_eV_per_atom": 3.19, "band_gap_eV": 0.0, "states_at_fermi_level_per_eV_per_atom": 0.58, "unenhanced_sommerfeld_coefficient_mJ_per_K2_per_mol_of_atoms": 1.36, "density_g_per_cm3": 7.25, "volume_Å3_per_atom": 24.85, "magnetic_order": "none", "dimensions_of_bonding": 3, "is_polar": false, "nearest_neighbours_Å": {"Ag–In": 2.67, "Mg–In": 2.83, "La–Ag": 3.48}, "neighbours": {"La": "6 Ag (4 at 3.48 and 2 at 3.80 Å), 8 In (4 at 3.50 and 4 at 3.72 Å) and 2 Mg at 3.80 Å", "Mg": "4 In at 2.83 Å, 4 Ag at 3.22 Å and 4 La at 3.80 Å [distorted cuboctahedron]", "Ag1": "4 In at 2.83 Å, 4 Mg at 3.22 Å and 4 La at 3.80 Å [distorted cuboctahedron]", "Ag2": "5 In (1 at 2.67 and 4 at 2.80 Å) and 4 La at 3.48 Å", "In1 and In2": "4 Ag at 2.80 Å, 4 In at 3.22 Å and 4 La at 3.72 Å [distorted cuboctahedron]", "In3": "3 Ag (1 at 2.67 and 2 at 2.83 Å), 2 Mg at 2.83 Å and 4 La at 3.50 Å"}, "lowest_mixture_of_other_formulas": [{"formula": "La2AgIn3", "space_group": "P3m1", "share_of_atoms": 0.4, "formation_energy_eV_per_atom": -0.631, "structure_is_from": "our own calculations"}, {"formula": "MgAg3", "space_group": "Cmcm", "share_of_atoms": 0.267, "formation_energy_eV_per_atom": -0.13, "structure_is_by_analogy": true}, {"formula": "LaIn3", "space_group": "P6_3/mmc", "share_of_atoms": 0.267, "formation_energy_eV_per_atom": -0.598, "structure_is_by_analogy": true}, {"formula": "MgAg", "space_group": "Pm-3m", "share_of_atoms": 0.067, "formation_energy_eV_per_atom": -0.211, "structure_is_from": "the Materials Project"}], "energy_above_that_mixture_meV_per_atom": 46}, "notes_on_the_results": {"notes": ["No lower state came from starting with parallel or opposed spins."]}, "run_times": {"relaxation_and_ground_state": ["The learned potential PET-MAD, first guess at the structure, which DFT may not use (10 atoms): 17 s on 4 vCPUs (AMD EPYC).", "r²SCAN single point, 9 runs: from 12 s (10 atoms, 128 k-points, light settings) to 56 s (20 atoms, 64 k-points, spin-polarised, light settings) on 4 vCPUs (AMD EPYC), summing to 4.5 min.", "r²SCAN single point, 2 runs (20 atoms, 64 k-points, spin-polarised, light settings): 21 to 30 s each on 16 vCPUs (AMD EPYC).", "r²SCAN relaxation (10 atoms, 144 k-points, 5 steps): 27 s on 4 vCPUs (AMD EPYC).", "r²SCAN relaxation (10 atoms, 384 k-points, 5 steps): 17 s on 16 vCPUs (AMD EPYC).", "r²SCAN single point with band energies (10 atoms, 196 k-points, bands at 93 k-points): 13 s on 16 vCPUs (Intel Xeon).", "Together these used 42 vCPU-minutes."]}}